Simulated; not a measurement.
{"formula": "La8Nb7O22", "space_group": "Ccc2", "property": "surface energy and work function", "of": {"face": "(1 1 0)", "terminations": ["O, with LaNbO2 at 0.14 Å beneath it as cut", "O, with NbO at 0.10 Å beneath it as cut"]}, "method": {"name": "r²SCAN on a slab", "program": "dft", "known_error": "In our r²SCAN tests, work functions were 0.2 eV too low on average and up to 0.7 (37 faces of 16 crystals), and five elements' mean surface energies within 21% of measurement; compounds' are untested."}, "notes": ["The surface stress is rough: in our test on one face of a metal, it went from 0.8 to 1.9 N/m with the mesh and the thickness.", "The slab's two sides differ, so its energy and stress are their means, and any pair of numbers is in the order of the terminations.", "The slab is bare and stoichiometric. A learned potential (PET-OMat) chose its cut and starting positions, from which r²SCAN relaxed it, with its middle held. A reconstruction may have been missed, and no other thickness was tried."], "structure": {"cell": {"a": 19.369, "b": 20.21, "c": 5.052}, "sites": [["La", "8d", 0.0761, 0.1874, 0], ["La", "8d", 0.0761, 0.4375, 0.0065], ["La", "8d", 0.0765, 0.0622, 0.5155], ["La", "8d", 0.0769, 0.3127, 0.5213], ["Nb", "4c", 0.25, 0.25, 0.4211], ["Nb", "8d", 0.2486, 0.0361, 0.9208], ["Nb", "8d", 0.2483, 0.3212, 0.9207], ["Nb", "8d", 0.2493, 0.3931, 0.421], ["O", "8d", 0.047, 0.0627, 0.0092], ["O", "8d", 0.0468, 0.3125, 0.0088], ["O", "8d", 0.0474, 0.1873, 0.51], ["O", "8d", 0.0472, 0.4378, 0.5097], ["O", "8d", 0.1812, 0.2493, 0.7543], ["O", "8d", 0.1812, 0.3923, 0.7552], ["O", "8d", 0.1819, 0.0348, 0.2556], ["O", "8d", 0.1821, 0.1089, 0.7526], ["O", "8d", 0.1826, 0.3218, 0.2559], ["O", "8d", 0.1836, 0.4661, 0.2506], ["O", "8d", 0.1846, 0.1779, 0.2494]], "relaxed_in": "r²SCAN", "starting_structure": "a guess, made by putting other elements into another crystal's structure, and relaxing or resizing it with learned potentials", "slab": {"atoms": 74, "thickness_A": 14.0, "surface_cell": {"a": 5.05, "b": 14.0, "gamma": 90.0}}}, "values": {"mean_surface_energy_J_per_m2": 1.63, "work_function_eV": [2.06, 2.04], "mean_tensile_surface_stress_averaged_over_directions_N_per_m": 1.1, "outer_atoms_move_out_from_slab_middle_A": [{"O": 0.14}, {"O": 0.07}]}, "ground_state": {"method": "r²SCAN", "program": "dft", "energy_above_hull_meV_per_atom": 1, "magnetic_order": "none"}, "notes_on_the_results": {"notes": ["The cut breaks 15.6 La–O (2.40 to 3.13 Å), 8.5 Nb–O (2.11 to 2.15 Å) and 5.7 Nb–Nb (2.88 to 2.90 Å) bonds per nm², for the two new faces together.", "Another cut of this face gives 1.69 J/m², as the mean of its two sides."]}, "run_times": {"this_property": ["The learned potential PET-OMat, first guess at the structure, which DFT may not use (74 atoms): 16 s on 4 vCPUs (AMD EPYC).", "The learned potential PET-OMat, screening and relaxations of candidate slabs, 5 runs: from 8 s (at most 112 atoms) to 6.3 min (at most 200 atoms, 4 faces) on 16 vCPUs, summing to 13 min.", "r²SCAN relaxation in a fixed cell, 5 runs (cell with vacuum): from 3.0 min (74 atoms, 24 k-points, 8 steps) to 8.8 min (148 atoms, 16 k-points, 8 steps) on 16 vCPUs, summing to 28 min.", "r²SCAN single point, 8 runs: from 2.5 min (74 atoms, 44 k-points, cell with vacuum) to 11 min (148 atoms, 33 k-points, cell with vacuum) on 16 vCPUs, summing to 39 min.", "Together these used 21 vCPU-hours.", "These runs were for 5 cuts of its faces together."]}}